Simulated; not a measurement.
{"formula": "CeN", "space_group": "Fm-3m", "property": "relaxed structure and ground state", "method": {"name": "BLYP", "program": "dft", "in_general": "The crystal is relaxed with density functional theory in a plane-wave PAW code, using BLYP, a GGA functional, with spin. DFT starts from a learned potential's guess (PET-MAD or PET-OMat) where that lies near the starting structure, and from the starting structure too where the guess goes far. A few collinear magnetic orders are tried wherever a moment survives, and the relaxation keeps the starting symmetry unless such an order lowers it. All this is at 0 K, for perfectly ordered crystals, without zero-point energy, spin–orbit coupling, a Hubbard U or long-range dispersion forces."}, "notes": ["Ce's 4f electrons are in the valence. Functionals often place such levels poorly, and we haven't tested BLYP on them."], "values": {"volume_Å3_per_atom": 17.04, "density_g_per_cm3": 7.51, "formation_energy_eV_per_atom": -1.481, "band_gap_eV": 0.0, "magnetic_order": "ferromagnetic", "net_spin_moment_μB_per_formula_unit": 0.56, "largest_atomic_spin_moment_μB": 0.48}, "structure": {"cell": {"a": 5.147}, "sites": [["Ce", "4a", 0, 0, 0], ["N", "4b", 0.5, 0.5, 0.5]], "relaxed_in": "BLYP", "starting_structure": "a measured one from the Crystallography Open Database", "before_relaxation": {"space_group": "Fm-3m", "cell": {"a": 5.011}, "sites": [["Ce", "4a", 0, 0, 0], ["N", "4b", 0.5, 0.5, 0.5]]}}, "measured": ["Measured at an unlisted temperature: a = 5.011 Å (Wyckoff, Crystal Structures, volume 1, 1963; COD 9008612). The relaxed volume is 8.4% larger."], "notes_on_the_results": {"notes": ["Relaxed CeN: space group Fm-3m, 2 atoms in the primitive cell, 17.04 Å³ per atom, 7.51 g/cm³", "Neighbours: Ce has 6 N at 2.57 Å and 12 Ce at 3.64 Å [CeN₆ octahedron]. N has 6 Ce at 2.57 Å.", "Formation energy: −1.481 eV per atom, from fcc Ce (space group Fm-3m) and N₂ molecules.", "Magnetism: undecided, since the lowest states are too close to rank with confidence. One has opposed spins and no net moment, and the results here are for another, which is ferromagnetic, with a net moment of 0.56 μB per formula unit (μ₀M = 0.192 T). The pairs that N bridges at over 140° are Ce–N–Ce at 5.15 Å (180°). The moments within atomic spheres, whose radii are about 0.4 of each atom's shortest bond and so grow with it, are Ce 0.48, N −0.03 μB. DFT often gives a metal weak moments that the real one lacks, so these may not be real.", "This is the lowest state found from 15 collinear starts. On the structure relaxed from parallel spins, rougher runs with fewer k-points give the states these energies in meV per Ce, by the share of Ce–Ce pairs that are opposed: parallel, 0; 1/4 at 3.64 Å and half at 5.15 Å, +3.6; half at 3.64 Å and 2/3 at 5.15 Å (0.3 μB on Ce), +7.8; half at 3.64 Å and all at 5.15 Å (0.3 μB on Ce), +9.1. With each relaxed and with the full k-points, the best other state of short period lies 7.5 meV per Ce higher. An order that turns over less often, as with two layers up and two down, or unevenly, as with one spin in four, lies closer to parallel spins, at +2.9 meV per Ce with the full k-points, but isn't counted as the best other state. The list leaves out further states, from +11.7 up.", "Band gap (BLYP): none, so it is a metal. The density of states at the Fermi level, averaged over about 0.1 eV, is 1.28 per eV per atom. Its spin polarisation is 50%, in favour of the majority spin."]}, "run_times": {"this_calculation": ["BLYP single point, 21 runs: from 1 s (2 atoms, 7×7×7 k-mesh, spin-polarised) to 20 s (8 atoms, 432 k-points, spin-polarised, light settings) on 4 vCPUs (AMD EPYC), summing to 2.3 min.", "BLYP single point (8 atoms, 2,000 k-points, spin-polarised): 23 s on 16 vCPUs (AMD EPYC).", "BLYP relaxation, 7 runs (2 atoms): from 6 s (18×18×18 k-mesh, 4 steps) to 22 s (14×14×14 k-mesh, spin-polarised, 8 steps) on 4 vCPUs (AMD EPYC), summing to 88 s.", "BLYP relaxation (4 atoms, 4,000 k-points, spin-polarised, 5 steps): 33 s on 16 vCPUs (AMD EPYC).", "BLYP single point with band energies (2 atoms, 20×20×20 k-mesh, bands at 199 k-points, spin-polarised): 7 s on 4 vCPUs (AMD EPYC).", "Together these used 30 vCPU-minutes."]}}